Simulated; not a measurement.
{"material": "Sc₅Sn₃ on AlAs(110)", "family": "metallic compounds on III–V and II–VI semiconductors", "design": {"semiconductor": "AlAs", "face": "(110)", "contact": "Sc5Sn3"}, "name": "Sc₅Sn₃ on AlAs(110)", "semiconductor": "AlAs", "semiconductor_face": "(110)", "contact": "Sc5Sn3", "contact_structure": "relaxed from COD 8104090", "contact_space_group": "P6_3/mcm", "spin": "none, so any magnetic order is left out", "terminating_element": null, "segregated_element": null, "method": "Periodic cells of alternating semiconductor and contact, each with two interfaces and its own orientation of the contact, which takes the strain. The learned potential PET-MAD chose each cell's endings and arrangement. Our DFT code then relaxed all but the semiconductor's middle in r²SCAN (PAW, 480 eV). A barrier joins r²SCAN's Fermi level to the bulk's HSE06 band edges through the electrostatic potential in that middle, with spin–orbit coupling in the valence edge. It and the interface energy are means of the cell's two interfaces. The interface energy is against the bulk semiconductor and the strained contact, whose strain energy is the learned potential's, at the chemical potentials given, which are in the middle of any range that is left free, and against the pure element for any added atoms. That with no reservoir has each cell at the potentials that favour it least, of those that the two crystals allow. A relaxation has settled once its forces are under 0.12 eV/Å and the next step promises under 0.03 eV, or once they are under 0.35 eV/Å and two steps have gained under 0.03 eV.", "check_against_measurements": {"summary": "This method failed its comparison with measurements on such contacts. Against 47 published barriers of cleanly laid contacts on III–V crystals, nearly all pure metals and two on an antimony-covered face, it was 0.30 eV off (root mean square), and 0.19 eV too low on average. The difference between two contacts on one crystal was 0.22 eV off, which is worse than the 0.17 eV of predicting none, though the difference between two semiconductors under one metal did beat that. These compounds, the ordered alloys and interface energies are unchecked. So these values are this method's, and aren't known to be a real contact's.", "properties": {}}, "notes": ["arsenic's chemical potential is against its layers as r²SCAN relaxed them, which lie much further apart than in grey arsenic", "every interface is clean and at 0 K; the search lets the outer 3 to 4 Å of each crystal mix, which for a reactive metal can take up most or all of the contact, as that may be only 11 Å thick", "the search is short and can miss the lowest arrangement, and the barriers have no image lowering or band bending", "the k-mesh is shifted to leave out the zone's centre, so states at a band's very edge aren't sampled; a negative barrier means that the Fermi level lies in the band, and its size is rough", "VASP supplied the band edges' small steps from the k-mesh to the true extrema, and the spin–orbit shift"], "caution": "Some of these results are doubtful; see the notes after them.", "electron_barrier_eV": 0.31, "hole_barrier_eV": 1.68, "hse06_band_gap_eV": 1.99, "interface_energy_J_per_m2": -0.28, "interface_energy_with_no_reservoir_J_per_m2": 1.17, "values_are": "means over the cells", "cells_without_a_result": 0, "barrier_standard_error_eV": 0.14, "barrier_standard_error_is": "from the 0.14 eV by which such a contact's cells usually scatter", "chemical_potentials_against_the_elements_eV": {"Al": -0.63, "As": -0.63, "Sc": -0.66, "Sn": -1.1}, "cells": [{"contact_face": "(10-10)", "contact_strains_percent": [-4.7, -6.9], "area_angstrom2": 45.6, "formula": "Al26As30Sc22Sn8", "electron_barrier_eV": 0.31, "hole_barrier_eV": 1.68, "interface_energy_J_per_m2": -0.28, "k_mesh": [6, 4, 1], "largest_force_eV_per_angstrom": 0.071, "relaxation_settled": true, "thickest_mixed_layer_angstrom": 2.1, "contact_atoms": 30, "contact_atoms_over_3.6_angstrom_from_the_semiconductors": 16, "structure_from_the_learned_potential": {"lattice_angstrom": [[0.0, 5.676, 0.0], [-8.028, 0.0, 0.0], [-0.042, -0.034, 41.852]], "species": ["Sc", "Sc", "Sn", "Sn", "Sc", "Sc", "Sc", "As", "Sc", "As", "Sc", "Al", "As", "Al", "As", "As", "As", "Al", "Al", "Al", "Al", "As", "As", "Al", "As", "Al", "As", "Al", "As", "Al", "As", "Al", "As", "Al", "As", "Al", "As", "Al", "As", "Al", "As", "Al", "As", "Al", "As", "Al", "As", "Al", "As", "Al", "As", "As", "As", "Al", "Al", "Al", "Al", "As", "As", "As", "Al", "As", "Sc", "Al", "As", "Sc", "As", "Sc", "Sc", "Sc", "Sn", "Sn", "Sc", "Sc", "Sc", "Sc", "Sc", "Sc", "Sn", "Sn", "Sn", "Sn", "Sc", "Sc", "Sc", "Sc"], "cartesian_positions_angstrom": [[-2.054, 5.006, -17.284], [-6.468, 2.165, -17.146], [-3.443, 2.138, -17.149], [-5.162, 5.019, -17.051], [-1.174, 2.229, -15.428], [-7.121, 4.857, -14.85], [-4.154, 3.561, -14.691], [-1.71, 5.137, -14.69], [-4.071, 0.712, -14.508], [-6.583, 1.974, -14.31], [-0.576, 1.055, -12.557], [-2.117, 3.37, -12.672], [-4.209, 4.625, -12.189], [-5.952, 2.905, -12.019], [-7.946, 4.273, -11.919], [-2.002, 1.486, -10.2], [-6.024, 1.415, -10.046], [-3.978, 5.718, -10.018], [-0.023, 5.648, -9.852], [-2.014, 2.788, -8.068], [-5.996, 2.843, -8.013], [-3.992, 4.252, -8.059], [-0.007, 4.193, -7.953], [-4.014, 0.0, -6.021], [-6.021, 1.419, -6.021], [0.0, 0.0, -6.021], [-2.007, 1.419, -6.021], [-2.007, 2.838, -4.014], [-4.014, 4.257, -4.014], [-6.021, 2.838, -4.014], [0.0, 4.257, -4.014], [0.0, 0.0, -2.007], [-2.007, 1.419, -2.007], [-4.014, 0.0, -2.007], [-6.021, 1.419, -2.007], [-6.021, 2.838, 0.0], [0.0, 4.257, 0.0], [-2.007, 2.838, 0.0], [-4.014, 4.257, 0.0], [-4.014, 0.0, 2.007], [-6.021, 1.419, 2.007], [0.0, 0.0, 2.007], [-2.007, 1.419, 2.007], [-2.007, 2.838, 4.014], [-4.014, 4.257, 4.014], [-6.021, 2.838, 4.014], [0.0, 4.257, 4.014], [0.0, 0.0, 6.021], [-2.007, 1.419, 6.021], [-4.014, 0.0, 6.021], [-6.021, 1.419, 6.021], [-4.029, 4.196, 7.959], [-8.014, 4.251, 8.056], [-1.99, 2.842, 8.012], [-6.035, 2.787, 8.067], [-4.049, 5.66, 9.853], [-8.01, 5.713, 10.016], [-2.021, 1.412, 10.037], [-6.036, 1.485, 10.203], [-3.944, 4.273, 11.919], [-1.965, 2.885, 12.016], [-0.228, 4.616, 12.191], [-4.671, 1.017, 12.575], [-6.144, 3.386, 12.668], [-2.613, 1.951, 14.305], [-8.137, 0.679, 14.52], [-5.762, 5.121, 14.7], [-8.198, 3.529, 14.687], [-3.143, 4.841, 14.854], [-5.229, 2.208, 15.436], [-1.19, 4.981, 17.057], [-7.499, 2.107, 17.153], [-2.495, 2.13, 17.151], [-6.107, 4.973, 17.291], [-5.334, 2.124, 18.98], [-3.326, 4.978, 18.944], [-0.327, 3.555, 19.601], [-0.324, 0.71, 19.622], [-5.87, 4.962, 20.147], [-2.789, 2.138, 20.096], [-6.804, 2.139, 21.761], [-1.855, 4.966, 21.712], [-4.339, 0.71, 22.231], [-4.337, 3.554, 22.256], [-7.339, 4.98, 22.913], [-1.319, 2.129, 22.877]]}, "structure_relaxed_in_r2scan": {"lattice_angstrom": [[0.0, 5.676, 0.0], [-8.028, 0.0, 0.0], [-0.054, -0.055, 41.827]], "species": ["Sc", "Sc", "Sn", "Sn", "Sc", "Sc", "Sc", "As", "Sc", "As", "Sc", "Al", "As", "Al", "As", "As", "As", "Al", "Al", "Al", "Al", "As", "As", "Al", "As", "Al", "As", "Al", "As", "Al", "As", "Al", "As", "Al", "As", "Al", "As", "Al", "As", "Al", "As", "Al", "As", "Al", "As", "Al", "As", "Al", "As", "Al", "As", "As", "As", "Al", "Al", "Al", "Al", "As", "As", "As", "Al", "As", "Sc", "Al", "As", "Sc", "As", "Sc", "Sc", "Sc", "Sn", "Sn", "Sc", "Sc", "Sc", "Sc", "Sc", "Sc", "Sn", "Sn", "Sn", "Sn", "Sc", "Sc", "Sc", "Sc"], "cartesian_positions_angstrom": [[-2.029, 5.09, -17.248], [-6.458, 2.262, -17.156], [-3.442, 2.213, -17.112], [-5.068, 5.126, -17.084], [-1.218, 2.257, -15.322], [-7.228, 5.022, -15.203], [-4.207, 3.672, -14.707], [-1.769, 5.21, -14.601], [-4.136, 0.812, -14.478], [-6.64, 2.088, -14.422], [-0.388, 1.117, -12.485], [-2.108, 3.296, -12.7], [-4.175, 4.598, -12.162], [-5.938, 2.941, -12.061], [-7.972, 4.253, -11.886], [-1.997, 1.488, -10.188], [-6.044, 1.42, -10.081], [-3.988, 5.731, -10.026], [-0.03, 5.622, -9.843], [-2.021, 2.788, -8.087], [-6.004, 2.831, -8.052], [-4.003, 4.257, -8.052], [-0.011, 4.188, -7.928], [-4.014, 0.0, -6.021], [-6.021, 1.419, -6.021], [0.0, 0.0, -6.021], [-2.007, 1.419, -6.021], [-2.007, 2.838, -4.014], [-4.014, 4.257, -4.014], [-6.021, 2.838, -4.014], [0.0, 4.257, -4.014], [0.0, 0.0, -2.007], [-2.007, 1.419, -2.007], [-4.014, 0.0, -2.007], [-6.021, 1.419, -2.007], [-6.021, 2.838, 0.0], [0.0, 4.257, 0.0], [-2.007, 2.838, 0.0], [-4.014, 4.257, 0.0], [-4.014, 0.0, 2.007], [-6.021, 1.419, 2.007], [0.0, 0.0, 2.007], [-2.007, 1.419, 2.007], [-2.007, 2.838, 4.014], [-4.014, 4.257, 4.014], [-6.021, 2.838, 4.014], [0.0, 4.257, 4.014], [0.0, 0.0, 6.021], [-2.007, 1.419, 6.021], [-4.014, 0.0, 6.021], [-6.021, 1.419, 6.021], [-4.028, 4.184, 7.929], [-8.021, 4.253, 8.051], [-1.994, 2.828, 8.052], [-6.039, 2.784, 8.088], [-4.049, 5.613, 9.847], [-8.013, 5.721, 10.028], [-2.038, 1.412, 10.077], [-6.02, 1.475, 10.184], [-3.963, 4.242, 11.895], [-1.935, 2.906, 12.074], [-0.186, 4.583, 12.162], [-4.456, 1.095, 12.495], [-6.134, 3.308, 12.707], [-2.675, 2.056, 14.427], [-8.206, 0.772, 14.481], [-5.827, 5.186, 14.611], [-8.256, 3.632, 14.704], [-3.252, 4.983, 15.177], [-5.279, 2.227, 15.333], [-1.107, 5.077, 17.083], [-7.507, 2.169, 17.116], [-2.494, 2.217, 17.158], [-6.093, 5.044, 17.253], [-5.334, 2.198, 18.976], [-3.286, 5.049, 18.937], [-0.296, 3.623, 19.58], [-0.291, 0.783, 19.602], [-5.843, 5.031, 20.148], [-2.769, 2.208, 20.111], [-6.784, 2.207, 21.721], [-1.83, 5.033, 21.683], [-4.307, 0.78, 22.226], [-4.306, 3.619, 22.251], [-7.302, 5.046, 22.893], [-1.32, 2.198, 22.859]]}}], "notes_on_the_results": {"notes": ["in cell 1 the two interfaces together are rich in the semiconductor's anions, as the search could choose among a face's endings and add atoms; a real contact with fewer to draw on could have another barrier", "in its cell the two crystals have mixed, so the interface isn't abrupt: the barrier there is that of the mixed layer found, and not of the contact's own crystal and face, and the interface energy includes the heat of that reaction, as far as this thin cell and short search let it go", "the search could add or remove atoms at the chemical potentials given, as if from a reservoir, and the interface energy includes what that gained; had the two crystals been their only source, with pure elements left over, the same cells would give 1.17 J/m², or less if those elements reacted in turn"]}, "run_times": ["structure search with the learned potential PET-MAD (86 atoms): 670 s on 16 vCPUs (AMD EPYC).", "r²SCAN relaxation in our DFT code (86 atoms): 112 s on 16 vCPUs (AMD EPYC).", "r²SCAN single point in our DFT code (86 atoms): 450 s on 16 vCPUs (Intel Xeon)."]}